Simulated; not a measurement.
{"formula": "Sn4GeTe4Se", "space_group": "R3m", "property": "second-order optical susceptibility", "method": {"name": "r²SCAN perturbation theory to third order, for the electrons at low frequency with the ions held, on the structure from r²SCAN+rVV10", "program": "The DFT code, with our own scripts for the figures over directions", "known_error": "The error of these figures isn't known, since our tests against measurement counted no such run."}, "notes": ["The response has local fields but no excitons, and keeps r²SCAN's own gap, which is about 0.4 eV on its k-mesh, though a mesh can miss the band edges.", "If spin–orbit coupling, which this response leaves out, makes the real gap narrower than r²SCAN's is without it, the electrons' response is probably larger, and if it closes or inverts the gap these values don't hold.", "Where a cation has a lone pair, as Pb, Bi and Sn can, r²SCAN can greatly overstate the polar distortion, as it did in PbTiO₃ and Sn₂P₂S₆.", "The remaining notes are on the crystal's structure and ground state.", "The ground state's two gaps alone don't show whether spin–orbit coupling has inverted the bands.", "With spin–orbit coupling a gap in r²SCAN+rVV10 is usually too narrow, unless the bands are inverted, so it needn't be nearer the real one than the gap without."], "caution": "Some of these results are doubtful; see the notes after them.", "values": {"powder_d_pm_per_V": null, "largest_d_with_pump_and_harmonic_polarised_alike_pm_per_V": null}, "structure": {"cell": {"a": 4.357, "c": 54.724}, "sites": [["Sn", "3a", 0, 0, 0], ["Sn", "3a", 0, 0, 0.1933], ["Sn", "3a", 0, 0, 0.4033], ["Sn", "3a", 0, 0, 0.5966], ["Ge", "3a", 0, 0, 0.8021], ["Te", "3a", 0, 0, 0.1089], ["Te", "3a", 0, 0, 0.3023], ["Te", "3a", 0, 0, 0.7056], ["Te", "3a", 0, 0, 0.899], ["Se", "3a", 0, 0, 0.501]], "relaxed_in": "r²SCAN+rVV10", "starting_structure": "a calculated one from the Materials Project"}, "ground_state": {"method": "r²SCAN+rVV10", "program": "dft", "energy_above_hull_meV_per_atom": 28, "magnetic_order": "none"}, "notes_on_the_results": {"notes": ["This run failed a check, so its figures are only in these notes, as calculated, and aren't given as values. In r²SCAN+rVV10 the gap is only 0.26 eV, under our limit of 0.3 eV, below which a response of third order may be far off. In r²SCAN+rVV10 the least direct gap is only 0.34 eV, under our limit of 0.7 eV, below which a response of third order depends strongly on the gap, and may not be converged.", "d = χ⁽²⁾/2 in pm/V, with x along a and z along c: d₂₂ = −2972, d₃₁ = +2596, d₃₃ = +1426, and symmetry gives the rest.", "Kurtz and Perry's root mean square over orientations, as for a powder, is 3460 pm/V. With the pump and its harmonic polarised alike, d reaches 5044 pm/V, at θ = 62° from z and φ = 30° from x.", "The electrons' refractive index at low frequency is 6.489 for light polarised across c and 6.102 along it. Miller's ratio, the powder's d over the cube of the mean susceptibility of 39.5, is 0.056 pm/V. The run bounds its own numerical error at 19.9 pm/V in an entry of d.", "The remaining notes are on the crystal's structure and ground state.", "In r²SCAN+rVV10, a gap as narrow as this crystal's is often half the real one, or less."]}, "run_times": {"this_property": ["r²SCAN DFPT Raman tensors and χ⁽²⁾ with their ground state (10 atoms, 49 k-points, 392-point k-mesh for the density and further k-points of its own for the field's response): 79 min on 16 vCPUs (Intel Xeon)."]}}